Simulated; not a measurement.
{"formula": "K2Y2HfSe6", "space_group": "C2/m", "property": "electric field gradients and quadrupole couplings", "method": {"name": "r²SCAN+rVV10", "program": "dft", "known_error": "In our tests on 74 crystals, 83 quadrupole couplings of various elements lay typically 10% from the measured ones, and within 25% four times in five, though small ones can be far off."}, "notes": ["The gradients are for atoms at rest. Vzz is the tensor's principal value of largest size. A coupling is the size of eQVzz/h, for the isotope's tabulated quadrupole moment Q (Stone, IAEA, INDC(NDS)-0833, 2021). A site's number counts its element's sites in the structure's order.", "Spin–orbit coupling is left out, which can move the gradients at and beside Hf. In our tests it moved some heavy elements' by next to nothing, and Bi's in Bi₂Se₃ by over half.", "The remaining notes are on the crystal's structure and ground state.", "The gap in r²SCAN+rVV10 is typically 20 to 30% too narrow, by our tests.", "With spin–orbit coupling a gap in r²SCAN+rVV10 is usually too narrow, so it needn't be nearer the real one than the gap without."], "caution": "Some of these results are doubtful; see the notes after them.", "structure": {"cell": {"a": 7.016, "b": 12.061, "c": 8.052, "beta": 107.45}, "sites": [["K", "4g", 0, 0.1714, 0], ["Y", "4h", 0, 0.3331, 0.5], ["Hf", "2c", 0, 0, 0.5], ["Se", "4i", 0.2459, 0, 0.299], ["Se", "8j", 0.2287, 0.1573, 0.7026]], "relaxed_in": "r²SCAN+rVV10", "starting_structure": "a calculated one from the Alexandria database"}, "values": {"sites": {"K": {"Vzz_1e21_V_per_m2": -1.46, "asymmetry": 0.17, "Vzz_axis": "at 47° to its shortest bond (to Se)", "isotope": "39K", "quadrupole_coupling_size_MHz": 2.12, "highest_NQR_line_MHz": 1.07}, "Y": {"Vzz_1e21_V_per_m2": 1.0, "asymmetry": 0.27}, "Hf": {"Vzz_1e21_V_per_m2": -2.11, "asymmetry": 0.99, "isotope": "177Hf", "quadrupole_coupling_size_MHz": 172, "highest_NQR_line_MHz": 33.0}, "Se1": {"Vzz_1e21_V_per_m2": 3.08, "asymmetry": 0.01}, "Se2": {"Vzz_1e21_V_per_m2": 3.55, "asymmetry": 0.13}}}, "ground_state": {"method": "r²SCAN+rVV10", "program": "dft", "energy_above_hull_meV_per_atom": 14, "magnetic_order": "none"}, "notes_on_the_results": {"notes": ["Where the asymmetry is near 1, Vzz's sign and axis say little."]}, "run_times": {"this_property": ["r²SCAN+rVV10 single point with electric field gradients (11 atoms, 108 k-points): 10 s on 16 vCPUs (AMD EPYC)."]}}